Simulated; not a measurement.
{"formula": "CsPbF3", "space_group": "Pm-3m", "property": "Seebeck coefficient against doping and temperature", "of": {"carriers": "holes"}, "method": {"name": "Boltzmann equation at a constant relaxation time, on HSE06's bands with spin–orbit coupling, as our own script fitted them to its levels and r²SCAN's", "program": "The DFT code and BoltzTraP2 26.3.1", "known_error": "In our only tests with gaps over 1 eV in r²SCAN, on three oxides and TiCoSb, whose gaps reach 2.2 eV, it fell short of all 14 measured coefficients, typically by a third."}, "notes": ["BoltzTraP2 interpolated the bands from 45 k-points that symmetry leaves distinct, and misses further points near the edges by about 1 meV.", "Each mass is that of one parabolic band with as many holes and the same conductivity or Seebeck coefficient.", "While one sign of carrier conducts, the coefficient depends on how the relaxation time changes with energy, and not on its length. The second set of values has scattering in proportion to the density of states, which in doped crystals missed measurements by more, nearly always falling short, and sometimes had the wrong sign.", "The highest power factor is sought among the dopings of 10¹⁷ to 10²¹ per cm³ that give the coefficient the carriers' own sign, and leave the Fermi level within 0.5 eV of the gap.", "Doping only moves the Fermi level in the static crystal's bands, which is crude at 10²¹ per cm³. Phonon drag and polarons are left out, and whether the crystal can be so doped or so heated isn't calculated.", "The remaining notes are on the crystal's structure and ground state.", "A real form can lie above another if it is made at high pressure or temperature. DFT can also misrank two forms, as r²SCAN puts rutile above anatase, and hcp Co above bcc.", "Without spin–orbit coupling, the gap in r²SCAN of a halide of Tl or Pb is typically about 10% too narrow.", "With spin–orbit coupling a gap in r²SCAN is usually too narrow, so it needn't be nearer the real one than the gap without."], "caution": "Some of these results are doubtful; see the notes after them.", "structure": {"cell": {"a": 4.832}, "sites": [["Cs", "1a", 0, 0, 0], ["Pb", "1b", 0.5, 0.5, 0.5], ["F", "3c", 0, 0.5, 0.5]], "relaxed_in": "r²SCAN", "starting_structure": "a measured one from the Crystallography Open Database"}, "values": {"net_doping_per_cm3": [1e+18, 1e+19, 1e+20, 1e+21], "seebeck_coefficient_microvolt_per_K": {"300 K": [353, 168, 49, null], "600 K": [444, 252, 94, null], "900 K": [500, 305, 132, null]}, "seebeck_coefficient_with_scattering_by_density_of_states_microvolt_per_K": {"300 K": [303, 126, 25, null], "600 K": [392, 201, 54, null], "900 K": [443, 249, 82, null]}, "conductivity_over_relaxation_time_1e18_per_ohm_m_s": {"300 K": [0.081, 0.8, 7.1, null], "600 K": [0.077, 0.76, 6.9, null], "900 K": [0.073, 0.72, 6.7, null]}, "fermi_level_below_the_valence_band_top_eV": {"300 K": [-0.04, 0.03, 0.21, null], "600 K": [-0.14, -0.01, 0.2, null], "900 K": [-0.26, -0.07, 0.18, null]}, "conductivity_mass_in_electron_masses": {"300 K": [0.35, 0.35, 0.4, null], "600 K": [0.37, 0.37, 0.41, null], "900 K": [0.39, 0.39, 0.42, null]}, "seebeck_mass_in_electron_masses": {"300 K": [0.33, 0.34, 0.35, null], "600 K": [0.34, 0.34, 0.36, null], "900 K": [0.35, 0.35, 0.37, null]}, "highest_power_factor_over_relaxation_time_1e10_W_per_m_K2_s": {"300 K": 2.3, "600 K": 6.4, "900 K": 12}, "doping_at_that_power_factor_per_cm3": {"300 K": 2e+19, "600 K": 5e+19, "900 K": 1e+20}, "seebeck_coefficient_at_that_power_factor_microvolt_per_K": {"300 K": 134, "600 K": 136, "900 K": 135}, "gap_of_these_bands_eV": 2.69}, "ground_state": {"method": "r²SCAN", "program": "dft", "energy_above_hull_meV_per_atom": 13, "magnetic_order": "none"}, "notes_on_the_results": {"notes": ["The bands are r²SCAN's, corrected by a fit to HSE06's own levels at 28 k-points. Near the edges the fit misses a point that is left out of it by about 1 meV, on average.", "The bands have a gap of 2.69 eV, against a gap of 2.07 eV in r²SCAN with spin–orbit coupling.", "Within 0.3 eV of their top, the valence bands have maxima at R (one valley). Valleys with a barrier of under 15 meV between them count as one.", "A null Seebeck coefficient at one doping is where the Fermi level would lie over 0.5 eV beyond the gap, which wasn't calculated.", "The remaining notes are on the crystal's structure and ground state.", "The crystal lies 13 meV per atom above another structure of this formula, one built by analogy with a form of CsSnF₃, in space group Pnma."]}, "run_times": {"this_property": ["r²SCAN+SOC single point with band energies, 4 runs (5 atoms, 5×5×5 k-mesh): from 10 s (bands at 8 k-points) to 15 s (bands at 28 k-points) on 4 vCPUs (Intel Xeon), summing to 47 s.", "Gaussian-process model of a hybrid's correction to the bands, 2 runs: 1 s each on 4 vCPUs (AMD EPYC).", "HSE06+SOC single point with band energies (5 atoms, 54 k-points, bands at 20 k-points, light settings): 46 s on 16 vCPUs (Intel Xeon).", "BoltzTraP2, band interpolation and Boltzmann transport (5 atoms, 2 bands, 45 irreducible k-points): 3 s on 4 vCPUs (AMD EPYC).", "BoltzTraP2, band interpolation and search for valleys (5 atoms, 2 bands, 45 irreducible k-points): 3 s on 4 vCPUs (AMD EPYC).", "Together these used 16 vCPU-minutes."]}}